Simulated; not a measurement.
{"formula": "Sr2In2O5", "space_group": "Ima2", "property": "point defect", "of": {"defect": "V on In's site", "site": ["In", "4b", 0.25, 0.5634, 0.028]}, "method": {"name": "r²SCAN supercell at one k-point, searched from several starting structures in PBEsol, relaxed in VASP, given its energies by single points in our DFT code, corrected for its size, and set against HSE06's band edges", "program": "VASP 6.6.1 for the supercells' structures, with our DFT code for their energies, our DFT code for the band edges and the permittivity, and pydefect 0.10.1 for the correction", "known_error": "Twenty-nine levels of Ti to Cu, nearly all in tetrahedral semiconductors, were 0.2 eV from measured ones on average, but both in gaps of over 3.5 eV were 0.8 too high; formation energies were 0.5 eV off for Schottky and Frenkel pairs, nearly all in halides, and a like calculation of neutral oxygen vacancies was 0.8 eV off. All those tests but the oxygen vacancies' had VASP's energies for the supercells, and not our DFT code's. The cells weren't relaxed again in our DFT code, which would usually change the energies only slightly."}, "notes": ["Where V has a partly filled d or f shell, its levels are less sure, since r²SCAN misplaces such a shell.", "Only the nearest neighbours are listed, so longer bonds may be left out.", "The remaining notes are on the crystal's structure and ground state.", "The gap of an oxide of Zn, Cd, In or tetravalent Sn in r²SCAN is often half the real one."], "caution": "Some of these results are doubtful; see the notes after them.", "values": {"host_band_gap_eV": 2.3, "stable_charges": [2, 1], "further_charges_may_be_stable": true, "transition_levels": [{"charges": "+2/+1", "above_valence_band_eV": null, "below_conduction_band_eV": null}], "formation_energy_with_fermi_level_at_valence_band_top_eV": {"+2": -3.0, "+1": null}, "formation_energy_with_fermi_level_in_mid_gap_eV": null, "growth_for_these_energies": {"favours_the_defect": "most", "chemical_potentials_from_elements_at_0_K_eV": {"V": -3.27, "In": 0.0}, "in_equilibrium_with": ["the phases into which the crystal would decompose, in its place", "elemental In", "solid SrO from the Materials Project", "solid Sr₃V₂O₈ from the Materials Project"]}, "unpaired_electrons": {"+2": 0, "+1": 1}}, "structure": {"cell": {"a": 15.862, "b": 6.066, "c": 5.837}, "sites": [["Sr", "8c", 0.107, 0.025, 0], ["In", "4a", 0, 0, 0.4866], ["In", "4b", 0.25, 0.5634, 0.028], ["O", "4b", 0.25, 0.6178, 0.3858], ["O", "8c", 0.0161, 0.7442, 0.2403], ["O", "8c", 0.1385, 0.0782, 0.4436]], "relaxed_in": "r²SCAN", "starting_structure": "a measured one from the Crystallography Open Database"}, "ground_state": {"method": "r²SCAN", "program": "our DFT code", "energy_above_hull_meV_per_atom": 46, "magnetic_order": "none"}, "notes_on_the_results": {"notes": ["Charges from +2 to 0 were calculated, in a supercell of 90 atoms whose images lie 12.2 Å apart. There, at one mean-value k-point, away from Γ, VASP relaxed 13 defect structures with PBEsol, and then, with r²SCAN, the best at each charge that the defect held. A relaxation stops, often at its first step in the second functional, once it is predicted to gain under 4 meV more in the first or 8 meV in the second, and that gain is counted. One that runs out of steps may have up to 50 meV left. The size correction (after Kumagai and Oba) uses a static permittivity of 11.4 to 15.8 by axis. Of two sites it is on the one that is lowest at a charge of +2, by 0.21 eV in PBEsol. Its other charges were started only there, and on another site its levels may differ.", "Aligned by the mean electrostatic potential, HSE06's valence-band top lies 0.61 eV below r²SCAN's, and its conduction-band bottom 0.22 eV above r²SCAN's, whose gap is 1.47 eV with the supercell's settings. Unless it is said below, a deep level stays put while those edges move, so its depth changes by that edge's shift.", "The formation energies and levels are from single points in our DFT code with r²SCAN, at the same k-point, on the structures that VASP relaxed: the perfect cell's and the defect's at charges of +2 and +1, and also as the trapped electron distorts it. The elements' energies are our DFT code's too, as the chemical potentials are. The structures, the spins, the orbitals that decide which states count, the band masses and the relaxation that follows a capture are VASP's. So are r²SCAN's own gap and band edges above. Any other structure's energy is VASP's, plus the two codes' difference at the nearest of those charges.", "It isn't known whether the defect can turn negative.", "At a charge of +2, it has 4 O at 1.70 to 1.77 Å, where In had 4 O at 2.03 to 2.11 Å. At a charge of +1 the defect has the localised electron. 79% of its orbital is on one V. The V's 4 bonds to O, of 1.70 to 1.77 Å, lengthen by between 0.04 and 0.10 Å.", "These energies put the crystal 46 meV per atom above its competing phases of other formulas, so it is taken as level with them, which narrows the chemical potentials' range or fixes them.", "The following capture's numbers are only for information, and aren't settled, since the energy of one of its two charges isn't. At a charge of +1 the defect can capture a hole from the valence-band top, which frees 1.12 eV. The atoms then move, by 2.3 amu^½ Å in mass-weighted distance, and give 0.98 eV to phonons, so the emission peaks at 0.14 eV. Of that relaxation, 0.35 eV is the correction for the cell's size, mostly for the ions' polarisation beyond it. The motion and its forces are only those within the cell. By the forces that set off that motion, the phonons' mean energy is 71 meV, and so the Huang–Rhys factor is 14. That makes the band 0.62 eV wide at half its height in the cold, and 0.66 eV at 300 K. The two states' parabolas cross 0.00 eV up, which is the classical barrier to capture without light. Any error in HSE06's gap passes into these energies.", "These further numbers aren't settled. A state at a charge of 0 isn't counted, since some of the charge is in a band. If it is counted, then by r²SCAN's own states, at +2, +1 and 0, without the trapped one, (+1/0) lies 0.50 eV inside the conduction band. A carrier in a wide orbital is counted from its band edge there, and moves with it from r²SCAN to HSE06. The energy of so spread an electron depends on the cell. At its one k-point, the perfect crystal's lowest empty level lies 0.60 eV above the conduction-band bottom.", "At a charge of +1 the electron settles deeply on V, whose empty d levels r²SCAN may put far too low, so that charge's energy and levels aren't settled. Whether a charge more negative than +1 is stable isn't known, since that turns on an energy that this method can't give.", "These numbers aren't settled, and are only for information. With the Fermi level at the valence-band top, the formation energy came out at −1.88 eV at a charge of +1 and 0.40 eV or less at 0. A bound isn't a run's energy, but that of the next charge with a weakly bound carrier added. A localised carrier's energy is from an orbital of the distorted cell without it, and moves with its band edge from r²SCAN to HSE06. Counted from the valence-band top, the runs put the level (+2/+1) at 1.12 eV. In mid-gap the formation energy came out at −0.73 eV.", "O₂ is taken as no richer than at 1000 K and 1 bar, and all else is at 0 K. With the Fermi level less than 1.50 eV above the valence-band top its energy is below zero, so it would form until it had pushed the Fermi level back."]}, "run_times": {"this_property": ["Our DFT code, r²SCAN single point, 5 runs: from 14 s (18 atoms, 32 k-points) to 81 s (90 atoms, 1 k-point, spin-polarised, charged cell) on 4 vCPUs (Intel Xeon), summing to 3.4 min.", "Our DFT code, HSE06 single point (18 atoms, 64 k-points): 2.0 min on 16 vCPUs (AMD EPYC).", "Our DFT code, r²SCAN single point with band energies, 2 runs (18 atoms, 64 k-points): 25 s (bands at 4 k-points) and 28 s (bands at 15 k-points) on 4 vCPUs (Intel Xeon).", "Our DFT code, r²SCAN DFPT Γ-point phonons, permittivity and Born charges with their ground state (18 atoms, 120 k-points, further k-points of its own for the field's response): 1.8 min on 16 vCPUs (AMD EPYC).", "pydefect, finite-size charge corrections, 15 runs: 2 to 4 s each on 4 vCPUs, summing to 41 s.", "Its runs, timed or not, include those on the perfect crystal, and any on an element, but not those behind its hull of competing phases."]}}